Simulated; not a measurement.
{"formula": "Li4Ni3Mn3Te2O16", "space_group": "Cm", "property": "relaxed structure and formation energy", "method": {"name": "r²SCAN+U (U = 2.4 eV on Ni and 1.7 eV on Mn)", "program": "dft", "known_error": "On oxides and halides with a U in our tests, it missed measured formation enthalpies by 0.03 eV per atom and volumes by 1% on average. Its competing phases and elements may have used any of our builds. Put on one zero, their energies agreed within 0.13 meV per atom in nine of ten, but about one magnetic run in fifty ended in another state."}, "notes": ["A learned potential took the relaxation's first steps, and DFT finished it. No distortion of lower symmetry was looked for, except any that an order of spins or orbitals brings, so the crystal may be unstable against one.", "The values with spin–orbit coupling rest on a further run, with no atom moved and the spins started along c. All the others leave it out.", "The hull is built from a list of measured and predicted phases of these elements, in the same method. Most of those were relaxed by a learned potential and then loosely by DFT, which in a few left the potential's cell as it was.", "The energies of the metals with a U, and of O₂, F₂ and Cl₂, each have a shift that is fitted to measured formation enthalpies.", "A label such as Li1 counts that element's sites, in the structure's order.", "Our list of phases has no other structure of this formula, so none was compared.", "The relaxed crystal is itself among the listed phases, one from the Materials Project.", "In our tests on oxides, the gap in r²SCAN with a U missed measured ones by 0.5 eV on average, and was about as often too wide as too narrow.", "r²SCAN+U can choose the wrong magnetic order, or give one to a crystal that really has none."], "caution": "Some of these results are doubtful; see the notes after them.", "structure": {"cell": {"a": 10.179, "b": 5.863, "c": 9.588, "beta": 91.29}, "sites": [["Li", "2a", 0, 0, 0], ["Li", "2a", 0.0022, 0, 0.5057], ["Li", "2a", 0.3304, 0, 0.4336], ["Li", "2a", 0.6621, 0, 0.9251], ["Ni", "2a", 0.8283, 0, 0.2316], ["Ni", "4b", 0.4192, 0.2453, 0.7288], ["Mn", "2a", 0.1749, 0, 0.7313], ["Mn", "4b", 0.0834, 0.2538, 0.2296], ["Te", "2a", 0.3365, 0, 0.999], ["Te", "2a", 0.6725, 0, 0.5039], ["O", "2a", 0.0091, 0, 0.3157], ["O", "2a", 0.0145, 0, 0.8164], ["O", "2a", 0.1773, 0, 0.104], ["O", "2a", 0.3246, 0, 0.6307], ["O", "2a", 0.481, 0, 0.8737], ["O", "2a", 0.5161, 0, 0.3842], ["O", "2a", 0.6537, 0, 0.1331], ["O", "2a", 0.8366, 0, 0.6023], ["O", "4b", 0.0958, 0.2505, 0.6136], ["O", "4b", 0.2378, 0.2761, 0.3686], ["O", "4b", 0.2538, 0.2168, 0.8635], ["O", "4b", 0.4149, 0.2473, 0.1058]], "relaxed_in": "r²SCAN+U (U = 2.4 eV on Ni and 1.7 eV on Mn)", "before_relaxation": {"source": "a calculated one from the Materials Project", "space_group": "Cm", "cell": {"a": 10.302, "b": 5.957, "c": 9.712, "beta": 91.19}, "sites": [["Li", "2a", 0, 0, 0], ["Li", "2a", 0.0001, 0, 0.5056], ["Li", "2a", 0.3308, 0, 0.4325], ["Li", "2a", 0.6629, 0, 0.9246], ["Ni", "2a", 0.8286, 0, 0.232], ["Ni", "4b", 0.4167, 0.2451, 0.7295], ["Mn", "2a", 0.1742, 0, 0.7312], ["Mn", "4b", 0.085, 0.2542, 0.2293], ["Te", "2a", 0.3378, 0, 0.9995], ["Te", "2a", 0.671, 0, 0.5035], ["O", "2a", 0.0086, 0, 0.3148], ["O", "2a", 0.011, 0, 0.8149], ["O", "2a", 0.178, 0, 0.1045], ["O", "2a", 0.3258, 0, 0.6292], ["O", "2a", 0.4811, 0, 0.8728], ["O", "2a", 0.5162, 0, 0.3814], ["O", "2a", 0.656, 0, 0.131], ["O", "2a", 0.8341, 0, 0.6035], ["O", "4b", 0.0929, 0.2505, 0.6129], ["O", "4b", 0.2385, 0.2766, 0.3688], ["O", "4b", 0.2542, 0.2171, 0.8646], ["O", "4b", 0.4162, 0.2473, 0.1065]]}}, "values": {"formation_energy_eV_per_atom": -1.731, "energy_above_hull_meV_per_atom": 11, "band_gap_eV": 0.61, "gap_is_direct": false, "least_direct_gap_eV": 1.05, "density_g_per_cm3": 5.11, "volume_Å3_per_atom": 10.22, "magnetic_order": "ferrimagnetic", "kind_of_order_is_decided_in_this_method": false, "net_moment_μB_per_formula_unit": 5.0, "formation_energy_with_spin_orbit_eV_per_atom": -1.726, "band_gap_with_spin_orbit_eV": 0.61, "dimensions_of_bonding": 3, "is_polar": true, "nearest_neighbours_Å": {"Li–O": 1.77, "Mn–O": 1.82, "Te–O": 1.9, "Ni–O": 1.96}, "neighbours": {"Li1": "4 O (1 at 1.77, 2 at 2.00 and 1 at 2.04 Å) [LiO₄ tetrahedron, uneven bonds, angles 95 to 123°]", "Li2 and Li3": "4 O at 1.83 to 2.02 Å [LiO₄ tetrahedron, uneven bonds, angles 93 to 122°]", "Li4": "4 O (1 at 1.90 and 3 at 2.00 Å) [LiO₄ tetrahedron, angles 101 to 112°]", "Ni1 and Ni2": "6 O at 1.96 to 2.15 Å [NiO₆ octahedron, angles 77 to 101°]", "Mn1": "6 O at 1.82 to 2.01 Å [MnO₆ octahedron, uneven bonds, angles 81 to 94°]", "Mn2": "6 O at 1.87 to 2.19 Å [MnO₆ octahedron, uneven bonds, angles 76 to 97°]", "Te1 and Te2": "6 O at 1.90 to 1.99 Å [TeO₆ octahedron, angles 79 to 97°]", "O1 and O7": "1 Li at 1.83 to 2.00 Å, 2 Mn at 1.87 Å and 1 Ni at 1.99 Å", "O2 and O4": "1 Li at 1.77 to 1.89 Å, 1 Mn at 1.82 to 1.84 Å and 2 Ni at 1.96 Å", "O3 and O6": "1 Te at 1.93 to 1.94 Å, 1 Li at 1.96 to 2.04 Å and 2 Mn at 2.15 to 2.19 Å", "O5 and O8": "1 Li at 1.90 to 1.94 Å, 1 Te at 1.90 to 1.92 Å and 2 Ni at 2.09 Å", "O9, O10, O11 and O12": "1 Te at 1.94 to 1.99 Å, 1 Mn at 1.95 to 2.06 Å, 1 Li at 1.97 to 2.02 Å and 1 Ni at 2.09 to 2.15 Å"}, "shortest_distances_of_other_pairs_Å": {"Li–Mn": 2.76, "Li–Ni": 2.76, "Ni–Mn": 2.87, "Ni–Ni": 2.88, "Mn–Mn": 2.89, "Li–Li": 3.43}, "lowest_mixture_of_other_formulas": [{"formula": "Li2NiMn3O8", "space_group": "P4_332", "share_of_atoms": 0.458, "formation_energy_eV_per_atom": -1.968, "structure_is_from": "the Materials Project"}, {"formula": "Li4NiTeO6", "space_group": "C2", "share_of_atoms": 0.179, "formation_energy_eV_per_atom": -1.888, "structure_is_from": "OQMD"}, {"formula": "Ni2Te3O8", "space_group": "C2/c", "share_of_atoms": 0.155, "formation_energy_eV_per_atom": -1.225, "structure_is_from": "the Materials Project"}, {"formula": "Ni3TeO6", "space_group": "R3", "share_of_atoms": 0.119, "formation_energy_eV_per_atom": -1.263, "structure_is_from": "the Materials Project"}, {"formula": "Li2MnTeO6", "space_group": "P-31c", "share_of_atoms": 0.089, "formation_energy_eV_per_atom": -1.824, "structure_is_from": "our own calculations"}], "energy_above_that_mixture_meV_per_atom": 11}, "notes_on_the_results": {"notes": ["Through its 4 O, each Li shares edges with 0 to 2 Ni and 0 to 2 Mn, and corners with 1 to 5 Ni, 1 to 5 Mn and 3 Te. Through its 6 O, Ni1 shares edges with 1 Li, 4 Mn and 1 Te, and corners with 4 Li and 2 Te. Through its 6 O, Ni2 shares edges with 1 Li, 2 Ni, 2 Mn and 1 Te, and corners with 4 Li and 2 Te. Through its 6 O, Mn1 shares edges with 1 Li, 4 Ni and 1 Te, and corners with 4 Li and 2 Te. Through its 6 O, Mn2 shares edges with 1 Li, 2 Ni, 2 Mn and 1 Te, and corners with 4 Li and 2 Te. Through its 6 O, Te1 shares edges with 2 Ni and 1 Mn, and corners with 6 Li, 2 Ni and 4 Mn. Through its 6 O, Te2 shares edges with 1 Ni and 2 Mn, and corners with 6 Li, 4 Ni and 2 Mn.", "The formation energy is relative to bcc Li, Ni's fitted energy, Mn's fitted energy, trigonal Te and O₂'s fitted energy.", "The magnetic order is undecided, since the lowest states are too close to rank with confidence.", "The gap depends on the order: in r²SCAN+U and on the same k-points, another state, with opposed spins and no net moment, has a gap that is 0.08 eV wider.", "Occupations of the d shells' natural orbitals, out of 1 for each spin, with U = 1.7 eV on Mn and 2.4 eV on Ni: Ni1, majority 1.00 × 3, 0.99 × 2 and minority 1.00, 0.99 × 2, 0.17, 0.14; Ni2, majority 1.00 × 3, 0.99 × 2 and minority 1.00, 0.99 × 2, 0.18, 0.12; Mn1, majority 0.99 × 3, 0.50, 0.48 and minority 0.34, 0.27, 0.16 × 2, 0.09; Mn2, majority 1.00 × 2, 0.99, 0.98, 0.46 and minority 0.25, 0.15, 0.09, 0.08, 0.05.", "The electrons with a U may settle in several states, and this is the lowest that a search found in this cell.", "The band gap runs from the top of the valence bands at the zone-boundary point k = (1, 0, 0) in the minority spin to the bottom of the conduction bands at the zone-boundary point k = (0.5, 0.5, 0) in the other. The least direct gap within one spin lies at the zone-boundary point k = (0.5, 0.5, 0). Here k is in the reciprocal axes of the conventional cell."]}, "run_times": {"relaxation_and_ground_state": ["The learned potential PET-OMat, first guess at the structure, which DFT may not use (28 atoms): 17 s on 4 vCPUs (AMD EPYC).", "r²SCAN+U single point, 64 runs (spin-polarised): from 12 s (28 atoms, 50 k-points, light settings) to 1.9 min (56 atoms, 80 k-points) on 16 vCPUs, summing to 37 min.", "r²SCAN+U single point, 2 runs (28 atoms, 16 k-points, spin-polarised, light settings): 36 to 42 s each on 4 vCPUs (Intel Xeon).", "r²SCAN+U search for the lowest filling of the orbitals, 2 runs (28 atoms, 15 k-points, spin-polarised, light settings): 42 s to 3.9 min each on 4 vCPUs (Intel Xeon).", "r²SCAN+U relaxation, 3 runs (spin-polarised): from 37 s (28 atoms, 60 k-points, 6 steps) to 3.1 min (56 atoms, 30 k-points, 8 steps) on 16 vCPUs, summing to 4.9 min.", "r²SCAN+U single point with band energies, 3 runs (28 atoms, spin-polarised): from 47 s (50 k-points, bands at 13 k-points) to 2.1 min (160 k-points, bands at 112 k-points) on 16 vCPUs (Intel Xeon), summing to 4.3 min.", "r²SCAN+U+SOC single point with band energies (28 atoms, 50 k-points, bands at 13 k-points): 84 s on 16 vCPUs (Intel Xeon).", "Together these used 13 vCPU-hours."]}}